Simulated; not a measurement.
{"formula": "NiGe", "space_group": "Pnma", "property": "dilute substitutional solute", "of": {"solute": "Cu"}, "method": {"name": "r²SCAN supercell, relaxed in a fixed cell and corrected for its strain", "program": "dft", "known_error": "In pure non-magnetic metals, plain r²SCAN missed 22 measured heats of solution by 0.13 eV on average and up to 0.5, 32 changes of volume by 0.6 Å³ and up to 3.8, with transition metals' the worst, and 18 bindings with a vacancy by 0.07 eV and up to 0.2, and all three heats at saturation were 0.3 to 0.7 eV too high; no compound was checked."}, "notes": ["One atom of Cu took the place of one of Ni or Ge in a supercell of 64 atoms that repeats every 10.5 Å, and the atoms were relaxed in the fixed cell. Each of two unlike sites was calculated.", "No site between the atoms was calculated. Each relaxation kept its starting symmetry, so a lower form with less would have been missed. Zero-point motion and the entropy of vibrations are left out."], "structure": {"cell": {"a": 5.317, "b": 3.443, "c": 5.807}, "sites": [["Ni", "4c", 0.0049, 0.25, 0.1924], ["Ge", "4c", 0.1906, 0.25, 0.5857]], "relaxed_in": "r²SCAN", "starting_structure": "a measured one from the Crystallography Open Database"}, "values": {"replaces": "Ni", "heat_of_solution_from_its_element_eV": 0.45, "chemical_potential_of_the_replaced_atom_for_that_heat_from_its_element_eV": -0.53, "heat_of_solution_at_saturation_eV": 0.45, "change_of_volume_Å3_per_solute_atom": 2.7}, "ground_state": {"method": "r²SCAN", "program": "dft", "energy_above_hull_meV_per_atom": 0, "magnetic_order": "none"}, "notes_on_the_results": {"notes": ["Its heat of solution on Ni is 0.45 eV, counted from fcc Cu (space group Fm-3m). That is for the growth of the host that favours the solute most, with a chemical potential, counted from the element at 0 K, of −0.53 eV for Ni, in equilibrium with elemental Ge. It would be 0.75 eV on Ge, in the growth that favours each. None of the compounds of Cu that were calculated would form first in that growth, so the heat at saturation is the same. The higher that is, the less dissolves.", "Relaxing moves the nearest atoms: 6 Ge by 0.06 Å outwards on average; 2 Ni by 0.02 Å inwards on average. By the cell's stress and the host's bulk modulus, each atom of Cu would swell the crystal by 2.7 Å³, or 20% of a mean atom's volume. The Cu has next to no moment."]}, "run_times": {"this_property": ["Choice of a supercell: 3 s on 16 vCPUs (Intel Xeon).", "r²SCAN single point, 7 runs: from 8 s (8 atoms, 1,536 k-points) to 5.5 min (64 atoms, 192 k-points) on 16 vCPUs (AMD EPYC), summing to 15 min.", "r²SCAN relaxation in a fixed cell, 4 runs (64 atoms, 3×3×3 k-mesh): from 78 s (4 steps) to 1.8 min (5 steps) on 16 vCPUs (AMD EPYC), summing to 6.1 min.", "Together these used 5.5 vCPU-hours.", "Its runs, timed or not, include those on the perfect crystal, but not any shared ones behind its elements' energies and its competing phases."]}}